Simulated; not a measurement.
{"step": "Si3H8* → SiH3SiHSiH3* + H*", "covered_by": "CH2CHCH2*, 6 in the cell, or 3.8 a nm²", "face": "PtSi(011)", "about": "Part of a network of reactions for the thermal atomic layer deposition of PtSi on itself. The slab was cut from the crystal at rev-vdW-DF2's lattice (a = 5.657, b = 3.626, c = 5.967 Å), and is 8.2 Å thick, with its lowest 50% of atoms held and Si outermost. In rev-vdW-DF2 it had the lowest surface energy of 37 endings of 9 low-index faces that aren't polar, each in its smallest cell, at chemical potentials midway between those of the film's equilibria with its two neighbouring solids. In rev-vdW-DF2's tests of this slab with Cl, CO and an adatom, a finer k-mesh than the energies' moved an energy of adsorption by up to 0.02 eV (1.4%), and more held layers by 0.11 eV (9.7%), where the percentages are of those energies' mean size.", "method": "Plane-wave PAW DFT in our DFT code. rev-vdW-DF2 made the structures and vibrations, from starts that learned potentials proposed, and r²SCAN+rVV10, optB88-vdW and RPBE are single points on those structures. optB88-vdW is close kin to rev-vdW-DF2, so their agreement shows little. RPBE has no dispersion, so it binds large fragments too weakly, to the slab and to each other. A star marks what is adsorbed. Energies are electronic, with no zero-point energy unless they say so. PET-MAD ran with D3 dispersion. The slab is Pt48Si48, with its lowest 48 atoms held, in a cell of 1.58 nm² by 27.5 Å, with a dipole correction. Its k-mesh is 2×2 shifted for structures and 2×2 shifted for energies, which are extrapolated from a Gaussian smearing of 0.2 eV. Each energy had a search for lower electronic states. rev-vdW-DF2's also tested for a magnet, and the other methods have spin only where it found one. In a bond or a structure the slab's atoms are marked (s) and the layer's (l), and z is from the slab's highest atom under the layer alone. Atoms count as bonded within 1.22 times the sum of their covalent radii plus 0.1 Å, and hollows of different stacking aren't told apart. Wavenumbers are with the slab held still, so by the reduced mass the stretch of a bond to one of its atoms is too low, by up to about half where that atom is much the lighter. The layer is held still too, so the stretch of a heavy atom's bond to one of its light atoms can be several times too low. The layer's copies are spectators, and whatever the equation names is added to them. Every structure has that same count, which stay whole on the slab but are arranged anew, and its energy is taken against the layer alone, as its own search arranged it, which needn't be the lowest way. What is added can squeeze the spectators into the rest of a small cell, which can cost more than on a wide face at this coverage. Only a metal atom that is added, bare or in a complex, may bond to spectators, and not if one of its ligands is their like. Any other bond to one counts as another species, and so as another step. Whether such a layer would form, or last at a process's temperature, isn't tested here. Each reactant and product is at its lowest found, in a cell of its own with the whole layer. But Si3H8* was sought by landing the free molecule, so a lower form may lie behind a barrier. A path may pass through such a form, and the values still count from the given one.", "the_layer_alone_in_rev-vdW-DF2": {"copies_by_their_bonds": {"C to 1 Si": 4, "C to 1 Pt; C to 1 Si (×2)": 2}}, "search": "The learned potential PET-MAD began 18 scans and 40 guesses with the bonds half made, tried tops in 112 further arrangements of the spectators, and refined the lowest. DFT tried 2 of its lowest paths, and a lower one may exist. Moves between sites, of the spectators too, are taken to be faster than the step.", "known_errors": ["Against 15 barriers of small molecules on Ru, Rh, Ir and NiAl, derived from measurements (three are those of functionals that match molecular beams, one of them RPBE), the mean absolute error was 0.41 eV (46% of the mean size) in rev-vdW-DF2, 0.50 (55%) in r²SCAN+rVV10, 0.35 (39%) in optB88-vdW and 0.16 (18%) in RPBE. On average rev-vdW-DF2 put the 7 from the gas 0.56 eV (77%) too low, the 5 splittings on the surface 0.29 eV (31%) too low and the 3 recombinations 0.28 eV (22%) too high. In rev-vdW-DF2, 29 differences between them of over 0.2 eV (0.87 on average) were 58% off, and 86% had the right sign. So rev-vdW-DF2 missed our pass mark (0.2 eV and 25%, with differences under 50% off and 85% right in sign). RPBE met it. Trends between faces are barely tested. No measured case had a halogen, a precursor or a large ligand, or was on Mo or a silicide.", "That check is of clean faces. Among spectators only two values were checked, water's binding among O on Ru and CO's barrier to burning among O on Rh (with 0.44 of a layer, against the measured 0.5), and the mean absolute error was 0.18 eV (20% of the mean size) in rev-vdW-DF2, 0.33 (37%) in r²SCAN+rVV10, 0.18 (21%) in optB88-vdW and 0.27 (30%) in RPBE. These are too few for a pass.", "A lower arrangement may exist. A fragment that is no step's reactant has seldom had such a start.", "Of 161 random states and tops on covered faces, a search twice as long from another seed found one lower by over 0.1 eV for 29 (18%), by 1.12 eV at most, and only a higher one for 25. It found one for 1 of the 2 that had none.", "In 14 random cases with no spin in the narrower cells, VASP's r²SCAN+rVV10 gave the saddles' heights over their two ends within 0.008 eV of this program's on average (1.0% of their mean size), and 0.04 eV at worst."], "outcome": "The top is a saddle that was converged on DFT's forces, with a negative curvature along its mode. DFT relaxations from its two sides gave the structures before and after it. Those could stop at 0.05 eV/Å, so either may be a shelf and no true minimum.", "top_above_the_reactants_eV": {"covered": {"rev-vdW-DF2": 1.19, "r²SCAN+rVV10": 1.19, "optB88-vdW": 1.3, "RPBE": 2.1, "range": "0.91 eV, 63% of their mean size (0.11 eV without RPBE)"}, "clean": {"rev-vdW-DF2": 0.15, "r²SCAN+rVV10": 0.09, "optB88-vdW": 0.21, "RPBE": 0.19}}, "top_above_the_free_molecule_eV": {"covered": {"rev-vdW-DF2": 0.71, "r²SCAN+rVV10": 0.7, "optB88-vdW": 0.64, "RPBE": 2.41, "range": "1.77 eV, 159% of their mean size (0.07 eV without RPBE)", "signs": "agree"}, "clean": {"rev-vdW-DF2": -0.33, "r²SCAN+rVV10": -0.43, "optB88-vdW": -0.38, "RPBE": 0.48}}, "top_above_the_products_eV": {"covered": {"rev-vdW-DF2": 1.68, "r²SCAN+rVV10": 1.75, "optB88-vdW": 2.02, "RPBE": 2.22, "range": "0.54 eV, 28% of their mean size (0.34 eV without RPBE)"}, "clean": {"rev-vdW-DF2": 1.62, "r²SCAN+rVV10": 1.86, "optB88-vdW": 1.64, "RPBE": 1.63}}, "reaction_energy_eV": {"covered": {"rev-vdW-DF2": -0.49, "r²SCAN+rVV10": -0.57, "optB88-vdW": -0.72, "RPBE": -0.12, "range": "0.60 eV, 126% of their mean size (0.23 eV without RPBE)", "signs": "agree"}, "clean": {"rev-vdW-DF2": -1.47, "r²SCAN+rVV10": -1.77, "optB88-vdW": -1.42, "RPBE": -1.44}}, "rise_of_the_top_from_the_clean_face_eV": {"rev-vdW-DF2": 1.04, "r²SCAN+rVV10": 1.13, "optB88-vdW": 1.02, "RPBE": 1.92, "range": "0.90 eV, 70% of their mean size (0.11 eV without RPBE)", "signs": "agree"}, "rates": {"about": "By transition-state theory, at kT/h over the highest in free energy of the top and the two sides, with no tunnelling, diffusion or count of equivalent paths. Where two fragments meet, a constant is per site, and is to be multiplied by both coverages. The adsorbate's atoms vibrate harmonically on a rigid slab, with imaginary modes and those under 50 cm⁻¹ raised to that, which understates the entropy of what is loosely bound. They leave out the layer's own vibrations and the entropy of its arrangements.", "°C": [200, 300, 400], "forward": {"rev-vdW-DF2_zero_point_change_to_the_top_eV": -0.03, "rev-vdW-DF2_prefactor_over_the_top_at_300_°C_per_s": "1.1e+11", "log10_rate_constant_per_s": {"rev-vdW-DF2": [-1.3, 0.9, 2.4], "r²SCAN+rVV10": [-1.2, 0.9, 2.4], "optB88-vdW": [-2.4, -0.1, 1.6], "RPBE": [-10.9, -7.1, -4.4], "range": [9.7, 8.0, 6.8], "range_without_RPBE": [1.2, 1.0, 0.8]}}, "backward": {"rev-vdW-DF2_zero_point_change_to_the_top_eV": -0.04, "rev-vdW-DF2_prefactor_over_the_top_at_300_°C_per_s": "4.1e+12", "log10_rate_constant_per_s": {"rev-vdW-DF2": [-4.8, -1.8, 0.4], "r²SCAN+rVV10": [-5.7, -2.4, -0.2], "optB88-vdW": [-8.5, -4.8, -2.2], "RPBE": [-10.6, -6.5, -3.7], "range": [5.8, 4.7, 4.1], "range_without_RPBE": [3.7, 3.0, 2.6]}}, "from_the_gas": {"about": "Of an ideal gas that is trapped at every collision, and then either leaves or takes this step, on 15 sites a nm². It assumes a free way to where the path begins, which may be a ready hole in the layer, so the real chance may be orders of magnitude lower.", "collisions_per_site_and_s_at_10_Pa": [8400.0, 7600.0, 7000.0], "log10_chance_per_collision_if_the_way_in_is_free": {"rev-vdW-DF2": [-13.4, -11.9, -10.9], "r²SCAN+rVV10": [-13.3, -11.8, -10.8], "optB88-vdW": [-12.6, -11.3, -10.4], "RPBE": [-31.4, -26.8, -23.6], "range": [18.8, 15.5, 13.2], "range_without_RPBE": [0.8, 0.6, 0.5]}}}, "in_rev-vdW-DF2": {"apart": {"Si3H8*": "it lies clear of the slab", "H*": "H to 1 Si", "SiH3SiHSiH3*": "Si to 1 Si"}, "along_the_path": {"before": {"eV_against_the_top_on_the_structures_mesh": -1.17, "parting_Si5–H6_Å": 1.5, "bonded": "it lies clear of the slab"}, "top": {"eV_against_the_top_on_the_structures_mesh": 0.0, "parting_Si5–H6_Å": 1.73, "bonded": "Si to 1 Pt; H to 1 Pt"}, "after": {"eV_against_the_top_on_the_structures_mesh": -0.31, "parting_Si5–H6_Å": 2.28, "bonded": "Si to 1 Pt; H to 2 Pt"}}, "at_the_top": {"bonds_to_the_slab_Å": {"Si5–Pt(s)": [2.83], "H6–Pt(s)": [1.7]}, "own_bonds_Å": {"Si1–H2": 1.5, "Si1–H3": 1.49, "Si1–H4": 1.5, "Si1–Si5": 2.34, "Si5–H6": 1.73, "Si5–H7": 1.5, "Si5–Si8": 2.39, "Si8–H9": 1.5, "Si8–H10": 1.49, "Si8–H11": 1.49}, "bader_charge_e": 0.06, "bader_charges_e": {"Si1": 1.94, "Si5": 0.91, "Si8": 1.97}, "work_function_eV": {"the_layer_alone": 4.15, "with_it": 4.15}, "wavenumbers_cm-1": "258i 71 83 86 113 139 151 176 205 249 374 414 469 492 521 562 644 709 821 828 870 893 906 917 928 1597 2082 2092 2105 2126 2148 2169 2190", "to_the_nearest_spectators_Å": ["H4–H(l) 2.40", "Si8–H(l) 2.67", "Si8–H(l) 2.70"], "structure_Å": "Si1 0.00 0.00 2.68; H2 -0.58 0.44 3.99; H3 0.73 -1.27 2.93; H4 -1.12 -0.24 1.71; Si5 1.61 1.62 2.19; H6 1.75 2.40 0.65; H7 0.95 2.93 2.51; Si8 2.79 1.31 4.24; H9 2.40 -0.04 4.75; H10 4.28 1.36 4.27; H11 2.23 2.33 5.18; Pt(s) 2.59 1.43 -0.46; H(l) -3.42 -0.14 2.39; H(l) 3.22 -0.68 2.51; H(l) 4.61 2.00 2.37"}}, "notes": ["In RPBE the reactant lies above the free molecule at this structure, so barriers and rates from that state mean little there."], "run_times": ["a search for a fragment's layers with the learned potential PET-MAD (208 atoms): 12,442 s on 16 vCPUs (AMD EPYC).", "anneals by molecular dynamics, and relaxations with a learned potential, and not DFT (144 atoms): 141 s on one shared H100.", "relaxations with a learned potential, and not DFT (144 atoms): 2 s on one shared H100.", "rev-vdW-DF2 relaxation of a slab in our DFT code, 5 runs (144 atoms): 269 to 776 s each on 16 vCPUs (AMD EPYC, Intel Xeon).", "rev-vdW-DF2 single point on a slab in our DFT code, with a search for lower electronic states, 3 runs (144 to 155 atoms): 88 to 494 s each on 16 vCPUs (AMD EPYC).", "a search for a fragment's poses with the learned potential PET-MAD (107 atoms): 632 s on 16 vCPUs (AMD EPYC).", "a search for a step's saddles with the learned potential PET-MAD, 2 runs (107 to 155 atoms): 1,278 to 4,941 s each on 16 vCPUs (AMD EPYC, Intel Xeon).", "a search for a fragment's poses among spectators with the learned potential PET-MAD (155 atoms): 994 s on 16 vCPUs (AMD EPYC).", "rev-vdW-DF2 search for a saddle and its ends in our DFT code, with the learned potential PET-MAD choosing the steps (155 atoms): 1,155 s on 16 vCPUs (AMD EPYC).", "r²SCAN+rVV10 single point on a slab in our DFT code, with a search for lower electronic states, 2 runs (144 to 155 atoms): 176 to 264 s each on 16 vCPUs (AMD EPYC).", "optB88-vdW single point on a slab in our DFT code, with a search for lower electronic states, 2 runs (144 to 155 atoms): 87 to 92 s each on 16 vCPUs (AMD EPYC, Intel Xeon).", "RPBE single point on a slab in our DFT code, with a search for lower electronic states, 2 runs (144 to 155 atoms): 64 to 88 s each on 16 vCPUs (AMD EPYC, Intel Xeon).", "rev-vdW-DF2 force constants of an adsorbate by finite differences in our DFT code, 2 runs (155 atoms): 520 to 2,075 s each on 16 vCPUs (AMD EPYC, Intel Xeon)."]}